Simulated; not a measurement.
{"formula": "Tl3La2HoS6", "space_group": "C2/m", "property": "effective masses", "method": {"name": "r²SCAN+rVV10 without spin–orbit coupling or phonons, as the bare bands' conductivity masses, averaged over each edge's carriers at 300 K", "program": "Our DFT code and BoltzTraP2 26.3.1", "known_error": "We have no test with 4f electrons in the core, and in our tests against HSE06 with spin–orbit coupling, r²SCAN's mean masses were 8% off for the electrons of 12 semiconductors and 13% off for the holes of nine, which were mostly too light."}, "notes": ["A carrier's mass is the harmonic mean over directions.", "The distance to the next band is the least at one k-point, among the states within 0.1 eV of the edge.", "Spin–orbit coupling on its heavy atoms can change the masses markedly.", "Real 4f levels, which are left out, can lie within the gap, and then take the place of a band edge.", "Coordinates of k are in the reciprocal axes of the conventional cell.", "The remaining notes are on the crystal's structure and ground state.", "Ho is calculated as trivalent, with its 4f electrons held in the core, so their moment and levels are left out. Its PAW file is pslibrary's, regenerated with an added f projector that was set by agreement with VASP.", "The gap in r²SCAN+rVV10 is typically 20 to 30% too narrow, by our tests.", "The ground state's values with spin–orbit coupling are our DFT code's without it, plus the changes that VASP finds in r²SCAN, since our DFT code can't add it with our PAW files that hold 4f electrons in the core."], "values": {"electron_mass_mₑ": 0.96, "electron_masses_by_direction_mₑ": {"at 6° from the normal to the bc plane": 0.65, "along b": 0.97, "at 6° from c": 1.8}, "electron_density_of_states_mass_mₑ": 1.5, "effective_density_of_conduction_states_at_300_K_per_cm3": 4.7e+19, "conduction_bottom_at": "near k = (0.65, 0, −0.57)", "distance_to_the_next_conduction_band_eV": 0.19, "hole_mass_mₑ": 0.42, "hole_masses_by_direction_mₑ": {"normal to the ab plane": 0.26, "along a": 0.6, "along b": 0.61}, "hole_density_of_states_mass_mₑ": 0.44, "effective_density_of_valence_states_at_300_K_per_cm3": 7.3e+18, "valence_top_at": "zone-boundary point k = (0, 0, 0.5)", "distance_to_the_next_valence_band_eV": 1.04}, "structure": {"cell": {"a": 7.206, "b": 12.467, "c": 7.769, "beta": 107.94}, "sites": [["Tl", "2a", 0, 0, 0], ["Tl", "4g", 0, 0.3324, 0], ["La", "4h", 0, 0.1666, 0.5], ["Ho", "2d", 0, 0.5, 0.5], ["S", "4i", 0.251, 0, 0.708], ["S", "8j", 0.2272, 0.3409, 0.7036]], "relaxed_in": "r²SCAN+rVV10", "starting_structure": "a calculated one from the Alexandria database"}, "ground_state": {"method": "r²SCAN+rVV10", "program": "our DFT code", "energy_above_hull_meV_per_atom": 16, "magnetic_order_without_4f_moments": "none"}, "run_times": {"this_property": ["Our DFT code, r²SCAN+rVV10 single point with band energies, 6 runs (12 atoms, 30 k-points): from 11 s (bands at 55 k-points) to 33 s (bands at 320 k-points) on 16 vCPUs (Intel Xeon), summing to 2.3 min.", "BoltzTraP2, band interpolation and Boltzmann transport (12 atoms, 5 bands, 701 irreducible k-points): 39 s on 4 vCPUs (Intel Xeon).", "Together these used 40 vCPU-minutes."]}}